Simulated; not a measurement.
{"formula": "Ba3Eu2Si2N6", "space_group": "C2/c", "property": "Mössbauer parameters", "of": {"nucleus": "151Eu"}, "method": {"name": "r²SCAN", "program": "dft", "known_error": "In our tests its isomer shifts missed 26 measured ones by 1.3 mm/s on average, of a range of 14."}, "notes": ["The parameters are for atoms at rest. Velocities are for the γ ray of 21.54 keV. The coupling is eQVzz, for the ground level's tabulated quadrupole moment Q of +903 mb (Stone, IAEA, INDC(NDS)-0833, 2021).", "The isomer shift is against EuF₃, from the density at the nucleus by a straight line that is fitted to the measured shifts of 26 sites. It spreads the shifts of Eu(II) about half as widely again as they are measured. For Eu(III) it has held only in oxides and a fluoride. Beside Cl and Br, r²SCAN left that ion partly divalent, and its shift 4 mm/s too low. We haven't compared this nucleus's calculated couplings with measured ones.", "Spin–orbit coupling is left out, which can move the gradients at and beside Eu. In our tests it moved some heavy elements' by next to nothing, and Bi's in Bi₂Se₃ by over half.", "The gradients are those of the magnetic state, whose order, uneven filling of the orbitals or slight distortion can give a site a gradient or an asymmetry that the structure's symmetry forbids.", "The remaining notes are on the crystal's structure and ground state.", "r²SCAN can make the volume of a compound of divalent Eu 5% too small.", "r²SCAN puts europium's filled 4f states too high, so the real gap may be much wider than r²SCAN's.", "r²SCAN can choose the wrong magnetic order, or give one to a crystal that really has none."], "values": {"sites": {"Eu": {"isomer_shift_mm_per_s": -7.4, "quadrupole_coupling_mm_per_s": 32.58, "Vzz_1e21_V_per_m2": 25.9, "asymmetry": 0.65, "Vzz_axis": "at 73° to its shortest bond (to N)"}}}, "structure": {"cell": {"a": 10.162, "b": 6.914, "c": 13.482, "beta": 101.71}, "sites": [["Ba", "4e", 0, 0.0962, 0.25], ["Ba", "8f", 0.0622, 0.2346, 0.9945], ["Eu", "8f", 0.1544, 0.4372, 0.7149], ["Si", "8f", 0.222, 0.3526, 0.4229], ["N", "8f", 0.0655, 0.4511, 0.3721], ["N", "8f", 0.1633, 0.0964, 0.654], ["N", "8f", 0.2135, 0.0939, 0.4454]], "relaxed_in": "r²SCAN", "starting_structure": "a guess, made by putting other elements into another crystal's structure, and relaxing or resizing it with learned potentials"}, "ground_state": {"method": "r²SCAN", "program": "dft", "energy_above_hull_meV_per_atom": 16, "magnetic_order": "ferromagnetic"}, "notes_on_the_results": {"notes": ["No hyperfine field is given, since in our tests at Eu and Gd its contact part was 3 to 8 times the whole measured field."]}, "run_times": {"this_property": ["r²SCAN single point with electric field gradients (26 atoms, 100 k-points, spin-polarised): 71 s on 16 vCPUs (Intel Xeon)."]}}